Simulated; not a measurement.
{"formula": "KNa2RhBr6", "space_group": "R3", "property": "orbital make-up of the electronic states", "method": {"name": "r²SCAN+rVV10, with Löwdin's projections of the states", "program": "our DFT code", "known_error": "In our tests on 61 crystals, our DFT code and VASP agreed within 0.05 eV on a centre and 1 point on a share nine times in ten, but another choice of orbitals often changes a share by 10 to 60% of itself, and typically moves a centre by 0.1 eV, or by 0.3 for an early metal's d and 0.7 for a metal's p."}, "notes": ["Our DFT code projects the states on free atoms' orbitals, made orthogonal by Löwdin's method, and our own script averages over energy, so counts and shares are approximate.", "A shell's centre is the mean energy of the middle 80% of its filled states, over all its element's atoms, and its marks are the means around their 10% and 90% points. Its count includes its share of the bonds, so a formally empty shell has one too.", "Energies are from the valence-band top, and states are counted down to −12 eV, or −17 for K 3p and Br 4p. A shell may have gaps between its marks, so its centre is a mean and needn't be a level. Weight in a distant band can pull a mark far out, and the centre too.", "The shares of the highest filled and the lowest empty state are means over any states that are degenerate with them. Those within 0.3 eV can differ, since a flatter band nearby can outweigh that state.", "The rest of the states lies in shells that aren't named, such as most elements' outer s, or in no orbital, as between the atoms. Most metals' empty p shells aren't projected on, so their neighbours' counts and shares take in part of that weight.", "These states are calculated without spin–orbit coupling, which would split Br 4p.", "The remaining notes are on the crystal's structure and ground state.", "In our tests on compounds of Rh, Ir, Pd, Pt or Au with oxygen or a halogen, the gap in r²SCAN+rVV10 was typically 30 to 50% narrower than HSE06's, which may itself be too wide."], "structure": {"cell": {"a": 7.201, "c": 19.445}, "sites": [["K", "3a", 0, 0, 0], ["Na", "3a", 0, 0, 0.1881], ["Na", "3a", 0, 0, 0.7067], ["Rh", "3a", 0, 0, 0.5137], ["Br", "9b", 0.0477, 0.3758, 0.1068], ["Br", "9b", 0.0674, 0.6876, 0.257]], "relaxed_in": "r²SCAN+rVV10", "starting_structure": "a calculated one from the Alexandria database"}, "values": {"filled_shells": {"K 3p": {"electrons_per_atom": 6.0, "centre_eV": -12.51, "lower_mark_eV": -12.6, "upper_mark_eV": -12.5}, "Rh 4d": {"electrons_per_atom": 7.8, "centre_eV": -1.81, "lower_mark_eV": -3.7, "upper_mark_eV": -0.1}, "Br 4p": {"electrons_per_atom": 5.5, "centre_eV": -1.88, "lower_mark_eV": -3.6, "upper_mark_eV": -0.6}}, "shares_within_0.3_eV_of_the_valence_band_top_percent": {"Rh 4d": 56, "Br 4p": 42, "the rest": 2}, "shares_within_0.3_eV_of_the_conduction_band_bottom_percent": {"Rh 4d": 48, "Br 4p": 45, "the rest": 7}, "shares_of_the_highest_filled_state_percent": {"Rh 4d": 53, "Br 4p": 46, "the rest": 1}, "shares_of_the_lowest_empty_state_percent": {"Rh 4d": 49, "Br 4p": 41, "the rest": 10}}, "ground_state": {"method": "r²SCAN+rVV10", "program": "our DFT code", "energy_above_hull_meV_per_atom": 73, "magnetic_order": "none"}, "notes_on_the_results": {"notes": ["The highest energy at which K 3p holds most of the states is −12.49 eV, and the next band begins 8.30 eV above that."]}, "run_times": {"this_property": ["Our DFT code, r²SCAN+rVV10 single point with density of states (10 atoms, 5×5×5 k-mesh, 10×10×10 k-mesh for the density of states): 19 s on 16 vCPUs (AMD EPYC)."]}}